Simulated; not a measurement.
{"formula": "Lu3Ga5O12", "space_group": "Ia-3d", "property": "point defect", "of": {"defect": "Mg on Ga's site", "site": ["Ga", "16a", 0, 0, 0]}, "method": {"name": "r²SCAN supercell at one k-point, searched from several starting structures in PBEsol, relaxed in VASP, given its energies by single points in our DFT code, corrected for its size, and set against HSE06's band edges", "program": "VASP 6.6.1 for the supercells' structures, with our DFT code for their energies, our DFT code for the band edges and the permittivity, and pydefect 0.10.1 for the correction", "known_error": "Twenty-four acceptors' levels were 0.26 eV from measured ones on average, and mostly too deep, and localised holes were up to 0.8 eV too deep; formation energies were 0.5 eV off for Schottky and Frenkel pairs, nearly all in halides, and a like calculation of neutral oxygen vacancies was 0.8 eV off. All those tests but the oxygen vacancies' had VASP's energies for the supercells, and not our DFT code's. The cells weren't relaxed again in our DFT code, which would usually change the energies only slightly. A capture's relaxation and emission peak are more sensitive to that."}, "notes": ["The remaining notes are on the crystal's structure and ground state.", "The gap in r²SCAN is typically 20 to 30% too narrow, by our tests."], "caution": "Some of these results are doubtful; see the notes after them.", "values": {"host_band_gap_eV": 5.2, "stable_charges": [0, -1], "further_charges_may_be_stable": true, "transition_levels": [{"charges": "0/-1", "above_valence_band_eV": 1.03, "below_conduction_band_eV": 4.17, "kind": "hole localised at the defect"}], "formation_energy_with_fermi_level_at_valence_band_top_eV": {"+1": null, "0": 1.85, "-1": 2.88}, "formation_energy_with_fermi_level_in_mid_gap_eV": 0.28, "growth_for_these_energies": {"favours_the_defect": "most", "chemical_potentials_from_elements_at_0_K_eV": {"Mg": -4.91, "Ga": -3.72}, "in_equilibrium_with": ["O₂ gas at 1000 K and 1 bar", "solid Lu₂O₃ from the Materials Project", "solid MgGa₂O₄ from OQMD"]}, "unpaired_electrons": {"0": 1, "-1": 0}, "capture_of_a_carrier": {"charge_before": 0, "captures": "electron", "zero_phonon_line_eV": 4.17, "relaxation_energy_eV": 1.19, "mean_phonon_energy_meV": 54, "huang_rhys_factor": 22.1, "classical_barrier_to_nonradiative_capture_eV": 1.86, "emission_peak_if_radiative_eV": 2.98, "emission_width_at_300_K_eV": 0.68}}, "structure": {"cell": {"a": 12.172}, "sites": [["Lu", "24c", 0.125, 0, 0.25], ["Ga", "16a", 0, 0, 0], ["Ga", "24d", 0.375, 0, 0.25], ["O", "96h", 0.0266, 0.0569, 0.6505]], "relaxed_in": "r²SCAN", "starting_structure": "a calculated one from the Materials Project"}, "ground_state": {"method": "r²SCAN", "program": "our DFT code", "energy_above_hull_meV_per_atom": 0, "magnetic_order": "none"}, "notes_on_the_results": {"notes": ["Charges from +1 to −1 were calculated, in a supercell of 80 atoms whose images lie 10.5 Å apart. There, at one mean-value k-point, away from Γ, VASP relaxed ten defect structures with PBEsol, and then, with r²SCAN, the best at each charge that the defect held. A relaxation stops, often at its first step in the second functional, once it is predicted to gain under 4 meV more in the first or 8 meV in the second, and that gain is counted. One that runs out of steps may have up to 50 meV left. The size correction (after Kumagai and Oba) uses a static permittivity of 13.2. Of two sites it is on the one that is lowest at a charge of −1, by 0.35 eV in PBEsol. Its other charges were started only there, and on another site its levels may differ.", "Aligned by the mean electrostatic potential, HSE06's valence-band top lies 0.84 eV below r²SCAN's, and its conduction-band bottom 0.33 eV above r²SCAN's, whose gap is 4.04 eV with the supercell's settings. Unless it is said below, a deep level stays put while those edges move, so its depth changes by that edge's shift.", "The formation energies and levels are from single points in our DFT code with r²SCAN, at the same k-point, on the structures that VASP relaxed: the perfect cell's and the defect's at charges of +1 and −1, and also as the trapped hole distorts it. The elements' energies are our DFT code's too, as the chemical potentials are. The structures, the spins, the orbitals that decide which states count and the relaxation that follows a capture are VASP's. So are r²SCAN's own gap and band edges above, and the energy by which the perfect crystal traps a carrier, which therefore compares only roughly with the energies here.", "At the level (0/−1) the hole is localised on a pair of O that were 2.69 Å apart. Its energy is taken from the orbital that it empties, in the distorted cell with that orbital filled, since r²SCAN would spread it out, and moves with the valence-band top from r²SCAN to HSE06. It isn't known whether the defect can turn positive, since no starting structure put a second hole into the first one's distortion.", "At a charge of −1, it has 6 O at 2.04 Å, where Ga had 6 O at 1.99 Å. At a charge of 0 the defect has the localised hole. It is shared by two O, which close from 2.69 to 2.40 Å and hold 50% and 28% of its orbital.", "At a charge of +1 it or the atoms near it can rearrange, but the best such structure that was found didn't come out stable: it has 6 O at 1.94 to 2.07 Å, where Ga had 6 O at 1.99 Å, and lies 0.3 Å off the site.", "At a charge of 0 the defect can capture an electron from the conduction-band bottom, which frees 4.17 eV. The atoms then move, by 2.9 amu^½ Å in mass-weighted distance, and give 1.19 eV to phonons, so the emission peaks at 2.98 eV. Of that relaxation, 0.34 eV is the correction for the cell's size, mostly for the ions' polarisation beyond it. The motion and its forces are only those within the cell. By the forces that set off that motion, the phonons' mean energy is 54 meV, and so the Huang–Rhys factor is 22. That makes the band 0.60 eV wide at half its height in the cold, and 0.68 eV at 300 K. The two states' parabolas cross 1.9 eV up, which is the classical barrier to capture without light. Any error in HSE06's gap passes into these energies. Stiff modes rule the phonons' mean energy, so the Huang–Rhys factor is a lower bound. In our tests in GaN, this method's emission peaks were 0.15 to 0.9 eV too low.", "By this method a hole also traps itself in the perfect crystal, by 0.48 eV, so no more than the rest of its depth binds it to the defect.", "O₂ is taken as no richer than at 1000 K and 1 bar, and all else is at 0 K. With the Fermi level less than 2.32 eV below the conduction-band bottom its energy is below zero, so it would form until it had pushed the Fermi level back.", "Only the nearest neighbours are listed, so longer bonds may be left out. HSE06 often makes so wide a gap too narrow, by a few tenths of an eV or, in the widest, by over 2 eV, so levels may lie further from one edge or both than is given, and one just inside the true gap may be missed. The edges' error also passes into the formation energies of charged states, and of those with a shallow or localised carrier.", "With two or more holes, this defect may have a lower structure than the search found, since two O atoms can then bond, and not every pair was tried. So the values that this is likeliest to change aren't given, and the others are for the structures that were found."]}, "run_times": {"this_property": ["Our DFT code, r²SCAN single point (80 atoms, 3×3×3 k-mesh): 17 s on 16 vCPUs (AMD EPYC).", "Our DFT code, r²SCAN single point, 4 runs (80 atoms, 1 k-point): from 32 s to 82 s (both of those: charged cell) on 4 vCPUs (Intel Xeon), summing to 4.5 min.", "Our DFT code, HSE06 single point (80 atoms, 2×2×2 k-mesh): 3.9 min on 32 vCPUs (AMD EPYC).", "Our DFT code, r²SCAN single point with band energies (80 atoms, 3×3×3 k-mesh, bands at 4 k-points): 20 s on 16 vCPUs (AMD EPYC).", "Our DFT code, r²SCAN DFPT Γ-point phonons, permittivity and Born charges with their ground state (80 atoms, 3×3×3 k-mesh, further k-points of its own for the field's response): 8.7 min on 16 vCPUs (AMD EPYC).", "pydefect, finite-size charge corrections, 14 runs: 2 to 3 s each on 4 vCPUs, summing to 33 s.", "Our DFT code, r²SCAN single point with band energies, 2 runs (80 atoms, 3×3×3 k-mesh, bands at 11 k-points): 94 s to 2.9 min each on 4 vCPUs (Intel Xeon).", "Its runs, timed or not, include those on the perfect crystal, and any on an element, but not those behind its hull of competing phases."]}}